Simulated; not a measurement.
{"formula": "Sr2SI2", "space_group": "R-3m", "property": "one free layer's structure and bands, and the energy to peel it off the crystal", "method": {"name": "r²SCAN+rVV10, with HSE06 for the gap that is marked so", "program": "dft", "known_error": "In our tests its exfoliation energies lay within the wide scatter of measurements for three crystals and 35% under the one measurement for a fourth, the gaps of 11 monolayers were on average a fifth narrower than tunnelling spectra give on a substrate (which itself narrows them), and the ionisation energies of three dichalcogenides were within 0.15 eV of the usual values on a substrate, so that with the narrow gaps their affinities came out 0.4 to 0.6 eV too large, while wide-gap BN's ionisation energy was 1.5 eV too small. Those tests were all without HSE06."}, "notes": ["The layer's other figures leave out spin–orbit coupling.", "The shortest contact between the crystal's layers is I–I.", "The layer was relaxed with about 14 Å of vacuum between its images, keeping its symmetry, and wasn't tested for distortions or unstable vibrations. Its cell is converged to about 0.3% by its stress, with any steps made between relaxations in fixed cells.", "The space group and the ground state are the bulk crystal's, as are the sizes of the errors in the later notes, though their warnings about the method hold for the layer too.", "The remaining notes are on the crystal's structure and ground state.", "The gap in r²SCAN+rVV10 is typically 20 to 30% too narrow, by our tests.", "With spin–orbit coupling a gap in r²SCAN+rVV10 is usually too narrow, so it needn't be nearer the real one than the gap without."], "caution": "Some of these results are doubtful; see the notes after them.", "structure": {"free_layer": {"layer_group_in_its_standard_setting": "p-3m1", "cell": {"a": 4.46, "b": 4.46, "gamma": 120.0}, "columns": ["element", "x", "y", "height_Å"], "atoms": [["Sr", 0.6667, 0.3333, -1.675], ["Sr", 0.3333, 0.6667, 1.675], ["S", 0.0, 0.0, 0.0], ["I", 0.3333, 0.6667, -3.629], ["I", 0.6667, 0.3333, 3.629]], "relaxed_in": "r²SCAN+rVV10"}, "bulk_crystal": {"cell": {"a": 4.46, "c": 32.003}, "sites": [["Sr", "6c", 0, 0, 0.3857], ["S", "3a", 0, 0, 0], ["I", "6c", 0, 0, 0.2199]], "relaxed_in": "r²SCAN+rVV10", "starting_structure": "a calculated one from the Alexandria database"}}, "values": {"exfoliation_energy_meV_per_Å2": 11.2, "exfoliation_energy_meV_per_atom": 39, "layer_band_gap_eV": 3.42, "layer_gap_is_direct": false, "layer_least_direct_gap_eV": 3.91, "layer_valence_top_at": "Γ", "layer_conduction_bottom_at": "M", "layer_band_gap_hse06_eV": 3.99, "layer_band_gap_with_spin_orbit_eV": 3.14, "layer_ionisation_energy_eV": 7.06, "layer_electron_affinity_eV": 3.64, "layer_magnetic_order": "none", "layer_thickness_between_outermost_nuclei_Å": 7.26, "layer_strain_when_freed_percent": 0.0, "layer_spacing_in_the_crystal_Å": 10.67, "shortest_contact_between_layers_Å": 4.27}, "ground_state": {"method": "r²SCAN+rVV10", "program": "dft", "energy_above_hull_meV_per_atom": 42, "magnetic_order": "none"}, "notes_on_the_results": {"notes": ["Where the edges lie is less sure than the gap, since other valleys may come close.", "In HSE06, by the DFT code, at the same positions and without spin–orbit coupling, the layer's gap is 3.99 eV, indirect by 0.52 eV. The crystal's gap in HSE06 is 3.90 eV.", "In the DFT code's r²SCAN+rVV10, the layer's gap is 3.14 eV with spin–orbit coupling and 3.42 eV without."]}, "run_times": {"this_property": ["r²SCAN+rVV10 single point, 6 runs (5 atoms): from 4 s (75 k-points) to 9 s (25 k-points, cell with vacuum) on 4 vCPUs (Intel Xeon), summing to 41 s.", "r²SCAN+rVV10 relaxation in a fixed cell, 2 runs (5 atoms, 25 k-points, cell with vacuum): 8 s (2 steps) and 9 s (4 steps) on 4 vCPUs (Intel Xeon).", "r²SCAN+rVV10 single point with band energies, 6 runs (5 atoms, 25 k-points, cell with vacuum): from 10 s (bands at 31 k-points) to 22 s (bands at 38 k-points) on 4 vCPUs (Intel Xeon), summing to 97 s.", "HSE06 single point with band energies, 2 runs (5 atoms): 15 s (25 k-points, bands at 1 k-point, cell with vacuum) and 20 s (49 k-points, bands at 2 k-points) on 16 vCPUs (Intel Xeon).", "r²SCAN+rVV10+SOC single point with band energies, 2 runs (5 atoms, 25 k-points, cell with vacuum): 12 s (with a search for the band edges over many further k-points) and 14 s (bands at 10 k-points) on 16 vCPUs (Intel Xeon).", "Together these used 27 vCPU-minutes."]}}